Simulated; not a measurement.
{"formula": "FeP4", "space_group": "P2_1/c", "property": "an insulator's quasiparticle gap, as photoemission measures it", "method": {"name": "a repeat of G₀W₀, starting from the crystal as relaxed in r²SCAN", "program": "VASP 6.6.1", "settings": {"start": "r²SCAN"}, "as_run": ["G₀W₀ was repeated only on a coarser k-mesh and with the smaller bases, with no estimate of the repeat's own error. The corrections for finer meshes and for the largest basis are our DFT code's in both results, and are unchecked."], "by_quantity": ["band gap, least direct gap: G₀W₀ from r²SCAN"], "the_first_calculation_in_general": "One step of many-body perturbation theory corrects a starting functional's band edges for screened exchange and correlation. Excitons, phonons and spin–orbit coupling, which usually lower absorption edges, are left out. Started from r²SCAN it averaged 0.1 eV above 24 simple solids' measured gaps, and started from HSE06 0.3, scattering by 0.2. From r²SCAN, shallow filled d levels left gaps too narrow, by 1.4 eV in CuCl and 0.5 in ZnO, probably partly because our basis is incomplete. Our DFT code calculates the quasiparticle levels. Our own scripts extrapolate them in plane waves and k-points, interpolate the corrections onto the crystal's denser bands, and for heavy atoms may estimate spin–orbit coupling from its effect in r²SCAN."}, "caution": "Some of these results are doubtful; see the notes after them.", "structure": {"cell": {"a": 4.615, "b": 13.641, "c": 6.997, "beta": 101.57}, "sites": [["Fe", "2a", 0, 0, 0], ["Fe", "4e", 0.1426, 0.1695, 0.3812], ["P", "4e", 0.0725, 0.7249, 0.8644], ["P", "4e", 0.1961, 0.5535, 0.2506], ["P", "4e", 0.2636, 0.6129, 0.6953], ["P", "4e", 0.3455, 0.1072, 0.1465], ["P", "4e", 0.3686, 0.056, 0.5706], ["P", "4e", 0.4927, 0.2195, 0.9686]], "relaxed_in": "r²SCAN", "starting_structure": "a calculated one from the Materials Project"}, "values": {"band_gap_by_G₀W₀_from_r²SCAN_in_eV": 1.31, "least_direct_gap_by_G₀W₀_from_r²SCAN_in_eV": 1.37, "excess_of_the_least_direct_gap_over_the_band_gap_by_G₀W₀_from_r²SCAN_in_eV": 0.06}, "notes_on_the_results": {"notes": ["VASP repeated G₀W₀ from r²SCAN on the ground state's structure, with its own PAW files, on 2 k-points. A band edge lies off that mesh, so the two codes are taken to differ there as they do on it. VASP also repeated the runs that extrapolate the basis, up to a cutoff of 165 eV in the screening, on a coarse mesh. The corrections for finer meshes and higher cutoffs are our DFT code's.", "Band gap by G₀W₀: 1.31 eV with VASP's runs in place of those of our DFT code, against 1.28 from our DFT code alone. The least direct gap is 1.37 eV, against 1.32.", "G₀W₀ was repeated only on a coarser k-mesh and with the smaller bases, with no estimate of the repeat's own error. The corrections for finer meshes and for the largest basis are our DFT code's in both results, and are unchecked."]}, "run_times": {"this_calculation": ["VASP, G₀W₀@r²SCAN quasiparticle energies with their ground state, 2 runs (30 atoms, 2 k-points): 20 min (1,088 bands, 100 eV screening cutoff) and 20 min (1,168 bands, 105 eV screening cutoff) on 16 vCPUs (AMD EPYC).", "VASP, G₀W₀@r²SCAN quasiparticle energies with their ground state (30 atoms, 2 k-points, 2,160 bands, 165 eV screening cutoff): 21 min on 60 vCPUs (AMD EPYC).", "Together these used 32 vCPU-hours."]}}